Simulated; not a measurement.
{"formula": "Ti1.167V3.833Te4", "space_group": "I4/m", "property": "random alloy", "of": {"alloy": "(Ti1-xVx)5Te4", "x": 0.767}, "method": {"name": "r²SCAN on a special quasirandom cell of 54 atoms, at 0 K and without the entropy of mixing", "program": "The DFT code, and icet 4.0 for the arrangement", "known_error": "We have no test on such alloys, and in our tests on eight alloys of two metals, the mixing energy missed the measured or fitted one by 17 meV per atom on average, and by 48 in Cu–Au."}, "notes": ["In our tests on metals, r²SCAN made strong magnets' moments 14% too large on average, and gave moments to many that have no magnetic order, which can also shift a mixing energy.", "Without a U, r²SCAN's gap in a compound with moments on an open d shell can be several times too narrow, or missing.", "The distances are means over each shared site's 9 or 12 nearest atoms in the structure that is given, and leave out any bond that the cell has formed since.", "Ti is spread evenly over 2 kinds of site, though real atoms may prefer one.", "The formation energy is relative to bcc V, ω-Ti (lower in r²SCAN than its usual form) and trigonal Te."], "caution": "Some of these results are doubtful; see the notes after them.", "values": {"mixing_energy_meV_per_atom": 25.7, "interaction_parameter_eV_per_shared_site": 0.259, "formation_energy_eV_per_atom": -0.585, "net_spin_moment_μB_per_atom": null, "mean_sizes_of_spin_moments_in_atomic_spheres_μB": {"V": 1.94, "Ti": 0.92}, "density_g_per_cm3": 6.31, "volume_Å3_per_atom": 22.28, "volume_above_vegards_law_percent": 0.3, "mean_lengths_of_the_given_structures_bonds_Å": {"Ti–Ti": 2.95, "Ti–V": 2.87, "Ti–Te": 2.85, "V–V": 2.79, "V–Te": 2.84}}, "structure": {"cell": {"a": 9.941, "c": 4.071}, "sites": [[{"Ti": 0.233, "V": 0.767}, "2a", 0, 0, 0], [{"Ti": 0.233, "V": 0.767}, "8h", 0.3291, 0.4005, 0], ["Te", "8h", 0.0709, 0.2731, 0]], "relaxed_in": "r²SCAN", "starting_structure": "one between the relaxed Ti5Te4 and V5Te4, both begun in the structure of Ti5Te4, which is a measured one from the Crystallography Open Database"}, "ground_state": {"method": "r²SCAN", "program": "dft", "energy_above_hull_meV_per_atom": 32}, "notes_on_the_results": {"notes": ["Those differ slightly, which adds to the error of any difference between the runs, and can by itself fail a check.", "The cell didn't keep the structure that is given, since the atoms of one kind of site moved 0.19 Å together and it was strained by 4%, so its values are those of a distorted form.", "Among measured and predicted phases the hull is of VTe (P6_3/mmc), Ti5Te4 (I4/m) and V, and lies 6 meV per atom below the end members in this structure, from which the mixing energy is taken.", "The mixing energy takes the end members on the cell's own k-points, and would be 25.7 meV per atom with them on their usual meshes. In our tests on small cells of metals, the k-points left errors of up to 4 meV per atom in the mixing energy.", "The cell's spins were started in the antiferromagnetic order that was found for V5Te4. No other start was tried, so a lower state may exist, and a real alloy's spins may be disordered. The mixing energy is taken from each end member's own lowest state, which for Ti5Te4 is antiferromagnetic.", "The cell's net moment of 0.05 μB per atom doesn't count as a value, since it depends on how this one arrangement shares the atoms between the two directions of spin.", "The structure is the supercell's average, in Ti5Te4's symmetry, and the atoms lie up to 0.29 Å from its sites. A learned potential took the relaxation's first steps, and DFT finished it."]}, "run_times": {"this_property": ["r²SCAN single point, 13 runs (9 atoms): from 6 s (192 k-points, light settings) to 36 s (160 k-points, spin-polarised, light settings) on 4 vCPUs (AMD EPYC), summing to 3.6 min.", "r²SCAN single point, 12 runs: from 7 s (9 atoms, 648 k-points) to 93 s (18 atoms, 324 k-points, spin-polarised) on 16 vCPUs (AMD EPYC), summing to 5.0 min.", "r²SCAN relaxation, 4 runs: from 7 s (9 atoms, 192 k-points, 5 steps) to 71 s (18 atoms, 96 k-points, spin-polarised, 8 steps) on 16 vCPUs (AMD EPYC), summing to 2.0 min.", "r²SCAN single point (18 atoms, 80 k-points, spin-polarised, light settings): 36 s on 16 vCPUs (AMD EPYC).", "r²SCAN single point, 5 runs (9 atoms, spin-polarised): from 27 s (48 k-points) to 45 s (192 k-points, light settings) on 4 vCPUs (AMD EPYC), summing to 3.0 min.", "r²SCAN single point with band energies (18 atoms, 324 k-points, bands at 292 k-points, spin-polarised): 1.9 min on 16 vCPUs (AMD EPYC).", "r²SCAN single point with density of states (18 atoms, 48 k-points, 384-point k-mesh for the density of states, spin-polarised): 43 s on 16 vCPUs (AMD EPYC).", "r²SCAN+SOC single point with density of states (18 atoms, 48 k-points, 384-point k-mesh for the density of states): 13 min on 16 vCPUs (AMD EPYC).", "The learned potential PET-OMat, first guess at the structure, which DFT may not use (9 atoms): 9 s on 4 vCPUs (AMD EPYC).", "r²SCAN single point, 12 runs (9 atoms): from 8 s (180 k-points, light settings) to 21 s (160 k-points, spin-polarised, light settings) on 4 vCPUs (AMD EPYC), summing to 2.7 min.", "r²SCAN single point, 41 runs (spin-polarised): from 5 s (18 atoms, 90 k-points, light settings) to 11 min (54 atoms, 96 k-points) on 16 vCPUs (AMD EPYC), summing to 25 min.", "r²SCAN relaxation, 20 runs: from 8 s (9 atoms, 192 k-points, 3 steps) to 8.8 min (54 atoms, 36 k-points, spin-polarised, 6 steps) on 16 vCPUs (AMD EPYC), summing to 18 min.", "r²SCAN single point with band energies, 3 runs (18 atoms, 240 k-points, spin-polarised): from 38 s (bands at 20 k-points) to 75 s (bands at 193 k-points) on 16 vCPUs (AMD EPYC), summing to 2.6 min.", "The learned potential PET-OMat, relaxations of the shaken end members, with the choice of their supercell (54 atoms): 26 s on 4 vCPUs (AMD EPYC).", "icet and the learned potential PET-OMat, search for a special quasirandom structure, and its relaxation to start DFT from (54 atoms): 39 s on 4 vCPUs (AMD EPYC).", "r²SCAN relaxation, unconverged (54 atoms, 36 k-points, spin-polarised, 6 steps): 19 min on 16 vCPUs (AMD EPYC).", "Together these used 24 vCPU-hours.", "Of these, the runs added for a random alloy's supercell (methods run: r²SCAN, a learned potential) used 21 vCPU-hours.", "A calculation may also rest on runs that weren't added for it.", "Its runs, timed or not, include those on its pure end members."]}}